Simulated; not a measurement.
{"material": "amorphous SiO₂/largely crystalline HfO₂ with an oxide layer of 50% Ba and 50% Sc", "family": "dipole layers between amorphous silica and largely crystalline hafnia", "design": {"dopant": "Sc", "codopant": "Ba", "share": 50}, "added_cations_1e14_per_cm2": {"Ba": 3.63, "Sc": 3.63}, "method": "Learned potentials made this structure. NEP89 quenched the two films, and PET-MAD relaxed them, and then, with every mass set to 25 u, melted the middle of the stack at 5000 K, held it at 3200 K for 4.5 ps, cooled it to 1400 K in 9 ps and then to 100 K, and relaxed it. r²SCAN at 500 eV (PAW, Γ point, dipole correction) then relaxed it for up to 12 steps, towards 0.12 eV/Å. Atoms tagged 0 stayed where the potentials put them, and those tagged 2 moved as one body. The undoped stacks' and crystalline oxides' values were calculated beforehand in the DFT code, with the same PAW files. A threshold shift is the vacuum step of a blank, which is the same stack with a layer of HfO₂, less this stack's.", "check_against_measurements": "This method missed its check: for six elements, differences between mean shifts were 0.32 V off, where 0.25 was allowed and predicting no change gives 0.44. That supports a large change's direction, and not its size. The other quantities are unchecked. No measured shift was compared for Ba. Measured with Sc alone, in other stacks: −0.05 V for a whole film of its oxide, with fixed charge taken out (Adachi et al., ECS Transactions 11(4), 157, 2007).", "limits": "There is no silicon channel, gate metal or fixed charge, and the layer was put at the interface by hand. The potentials have no explicit long-range electrostatics. PET-MAD's energies favour large dipoles more than r²SCAN's do, so it probably exaggerates differences between layers. The slab's free faces can set its gap. The melt's height is fixed by an assumed volume for each oxide, which the added thickness mostly repeats.", "note": "This is one small glass. Its step scatters from glass to glass by 0.6 to 1.2 V, depending on the layer, so only the mean of many is a prediction. A state's shares are as the DFT code divides it among the atoms, and another division would give other shares.", "zero_of_the_shifts": "The blank only adds HfO₂ to HfO₂, which should shift nothing, yet its vacuum step lies 0.26 ± 0.05 V from that of the stack with no layer, for an unknown cause. So the zero of these shifts is unsure by about that much, and those from the blank were mostly more negative than the measured ones.", "threshold_shift_of_all_cells_V": {"mean": -0.88, "standard_error": 0.081, "cells": 128, "mean_from_the_stack_with_no_layer": -0.615}, "r2SCAN": {"vacuum_step_hafnia_less_silica_eV": -1.151, "slab_gap_eV": 3.839, "highest_filled_state_shares": {"O": 0.95, "Si": 0.03, "Hf": 0.0, "Ba": 0.01, "Sc": 0.01}, "lowest_empty_state_shares": {"O": 0.39, "Si": 0.0, "Hf": 0.6, "Ba": 0.0, "Sc": 0.01}, "threshold_shift_V": 0.144, "largest_force_left_eV_per_angstrom": 0.095, "dopants": {"Ba": {"effective_coordination_number": 5.59, "oxygen_bond_angstrom": 2.75, "share_of_its_oxygens_on_Si": 0.62, "share_of_its_oxygens_on_Hf": 0.46}, "Sc": {"effective_coordination_number": 5.08, "oxygen_bond_angstrom": 2.085, "share_of_its_oxygens_on_Si": 0.29, "share_of_its_oxygens_on_Hf": 0.76}}, "Si_O_Si_bridges": 43, "oxygens_on_one_Si": 11, "O_O_bonds": 0}, "structure_from_the_learned_potentials": {"cell_angstrom": [10.5, 10.5, 29.0], "elements": "O Si O Si O O O O O O Si O Si O O O O Si O Si O O O Si O O Si O O O O Si Si Si O O Si O Si O O O O O O O Si Si Si O Si O Si Si O Si O O O O Si O Si Si O O O O O O Si O O Hf O O Hf Hf Hf Hf O Hf O O Hf O Hf Hf Hf Hf O Hf O O O Hf O O Hf Hf O O O O O O O O O O O Hf Hf O O O O O Hf O Hf Hf O Hf Hf O O O Hf O O O O O O O Hf O O O O O O O Ba O O Ba O Sc O Ba O Sc Ba O O O O Sc Sc O", "tags": "011100111010010010100100011001100000111000110001110100000111101111111011211212222112122221111221122112222122121211212221211211122221121111121211111111111111111111", "positions_angstrom": [[3.092, 1.121, 7.514], [1.672, 0.106, 11.299], [5.349, 5.902, 9.734], [7.857, 8.522, 10.923], [2.183, 6.984, 5.723], [3.866, 6.94, 7.764], [1.631, 2.336, 9.385], [10.485, 6.684, 10.574], [3.893, 2.495, 13.97], [9.058, 6.115, 8.432], [4.162, 1.15, 13.101], [5.565, 9.463, 7.356], [1.804, 0.98, 8.48], [9.619, 2.929, 10.309], [3.583, 2.873, 5.7], [0.832, 9.074, 6.362], [10.257, 0.052, 14.172], [8.568, 6.41, 6.922], [1.884, 10.384, 9.678], [7.041, 9.083, 7.917], [3.903, 4.361, 7.997], [1.453, 9.084, 11.848], [1.005, 6.893, 8.035], [4.42, 4.039, 6.483], [9.868, 6.897, 6.032], [7.352, 6.963, 11.154], [7.049, 0.837, 11.722], [9.535, 0.22, 5.354], [8.294, 2.97, 7.983], [4.124, 10.348, 14.06], [6.276, 4.954, 12.233], [8.001, 0.454, 5.886], [0.483, 0.132, 6.088], [3.167, 1.306, 5.909], [6.786, 10.088, 5.148], [8.024, 4.979, 6.299], [2.329, 5.361, 11.554], [9.596, 5.054, 15.362], [1.35, 4.499, 18.921], [7.524, 7.674, 7.164], [7.779, 2.079, 5.708], [0.487, 0.898, 7.535], [7.313, 8.858, 9.44], [10.309, 7.652, 13.422], [7.997, 10.326, 7.415], [5.934, 3.531, 6.69], [3.774, 6.914, 6.119], [8.137, 2.962, 9.631], [0.647, 3.426, 10.027], [0.536, 4.6, 8.946], [7.532, 3.424, 6.631], [6.199, 3.552, 15.117], [3.947, 5.738, 8.87], [5.308, 9.598, 5.759], [4.627, 8.132, 5.408], [0.841, 7.464, 6.511], [4.285, 0.281, 5.341], [8.296, 1.151, 12.705], [5.616, 1.302, 12.324], [9.403, 8.722, 11.274], [9.92, 1.194, 13.083], [4.343, 5.45, 5.655], [0.039, 6.125, 9.069], [6.551, 5.542, 10.772], [7.486, 4.396, 10.063], [3.485, 4.949, 12.555], [1.235, 4.117, 11.399], [2.832, 5.753, 10.03], [0.405, 1.004, 11.761], [1.712, 0.873, 5.277], [0.315, 7.798, 11.869], [7.332, 1.682, 10.309], [3.761, 3.054, 21.845], [6.458, 4.746, 18.55], [2.157, 3.093, 18.681], [8.961, 8.3, 23.8], [1.376, 8.452, 18.006], [10.258, 3.049, 23.428], [2.347, 8.302, 22.327], [5.01, 3.05, 23.429], [6.482, 10.05, 22.037], [4.626, 2.759, 16.067], [5.34, 8.597, 16.656], [9.01, 6.549, 21.842], [8.992, 10.072, 19.594], [8.961, 1.302, 23.799], [10.258, 6.549, 23.427], [10.259, 10.049, 23.428], [7.595, 1.3, 22.324], [1.558, 1.028, 18.114], [2.687, 8.293, 20.203], [4.009, 2.91, 19.708], [5.156, 6.649, 14.426], [9.01, 10.048, 21.842], [3.712, 8.302, 23.803], [4.129, 6.84, 16.127], [5.061, 3.361, 17.969], [3.712, 4.806, 23.804], [2.346, 4.803, 22.328], [3.913, 6.674, 19.627], [7.986, 6.434, 17.968], [0.902, 4.8, 23.85], [3.712, 1.303, 23.802], [8.962, 4.801, 23.8], [1.233, 6.552, 22.039], [0.185, 7.702, 16.347], [9.012, 3.05, 21.841], [6.155, 8.299, 23.848], [7.913, 9.738, 17.939], [6.483, 3.049, 22.039], [10.167, 1.776, 18.487], [5.009, 10.049, 23.429], [4.062, 10.09, 19.833], [2.556, 1.146, 20.12], [6.154, 1.299, 23.85], [3.781, 4.808, 15.719], [1.233, 3.05, 22.04], [1.233, 10.052, 22.04], [7.596, 4.8, 22.324], [7.908, 3.429, 17.976], [2.345, 1.301, 22.328], [9.858, 6.054, 16.943], [3.085, 9.936, 18.101], [7.595, 8.3, 22.325], [6.656, 8.183, 18.104], [2.406, 5.158, 20.01], [5.101, 1.275, 19.75], [3.761, 10.051, 21.844], [5.009, 6.549, 23.428], [6.482, 6.549, 22.037], [3.762, 6.553, 21.844], [8.034, 8.282, 20.119], [8.053, 1.265, 20.205], [0.904, 8.3, 23.852], [0.052, 7.133, 18.834], [0.428, 9.859, 19.191], [8.982, 2.971, 19.578], [5.006, 4.796, 20.003], [6.95, 9.683, 11.688], [0.904, 1.299, 23.852], [7.771, 4.786, 20.18], [6.154, 4.799, 23.85], [5.379, 6.35, 17.919], [1.042, 10.07, 16.684], [7.995, 1.68, 15.935], [3.042, 0.749, 11.926], [1.01, 4.984, 17.41], [4.052, 8.107, 12.713], [10.046, 2.662, 13.722], [5.032, 4.72, 13.835], [1.715, 6.704, 12.212], [8.966, 5.005, 13.0], [5.487, 0.984, 16.256], [3.999, 10.168, 16.099], [1.502, 3.686, 14.98], [5.279, 8.406, 19.569], [2.838, 8.237, 15.349], [2.825, 1.668, 16.561], [10.383, 4.493, 19.652], [0.727, 8.925, 14.85], [9.077, 6.47, 19.864], [2.892, 7.025, 17.909]]}, "structure_after_r2SCAN": {"cell_angstrom": [10.5, 10.5, 29.0], "elements": "O Si O Si O O O O O O Si O Si O O O O Si O Si O O O Si O O Si O O O O Si Si Si O O Si O Si O O O O O O O Si Si Si O Si O Si Si O Si O O O O Si O Si Si O O O O O O Si O O Hf O O Hf Hf Hf Hf O Hf O O Hf O Hf Hf Hf Hf O Hf O O O Hf O O Hf Hf O O O O O O O O O O O Hf Hf O O O O O Hf O Hf Hf O Hf Hf O O O Hf O O O O O O O Hf O O O O O O O Ba O O Ba O Sc O Ba O Sc Ba O O O O Sc Sc O", "tags": "011100111010010010100100011001100000111000110001110100000111101111111011211212222112122221111221122112222122121211212221211211122221121111121211111111111111111111", "positions_angstrom": [[3.092, 1.121, 7.514], [1.623, -0.031, 11.193], [5.339, 5.91, 9.726], [7.882, 8.444, 10.879], [2.183, 6.984, 5.723], [3.866, 6.94, 7.764], [1.643, 2.298, 9.412], [10.501, 6.533, 10.553], [3.889, 2.322, 13.786], [9.058, 6.115, 8.432], [4.133, 0.985, 12.908], [5.565, 9.463, 7.356], [1.804, 0.98, 8.48], [9.603, 2.915, 10.302], [3.583, 2.873, 5.7], [0.832, 9.074, 6.362], [10.194, -0.148, 14.001], [8.568, 6.41, 6.922], [1.855, 10.29, 9.576], [7.041, 9.083, 7.917], [3.903, 4.361, 7.997], [1.446, 8.959, 11.777], [1.005, 6.893, 8.035], [4.42, 4.039, 6.483], [9.868, 6.897, 6.032], [7.378, 6.89, 11.092], [7.041, 0.732, 11.629], [9.535, 0.22, 5.354], [8.294, 2.97, 7.983], [4.115, 10.155, 13.819], [6.31, 4.847, 12.14], [8.001, 0.454, 5.886], [0.483, 0.132, 6.088], [3.167, 1.306, 5.909], [6.786, 10.088, 5.148], [8.024, 4.979, 6.299], [2.33, 5.292, 11.509], [9.623, 4.817, 15.13], [1.356, 4.195, 18.651], [7.524, 7.674, 7.164], [7.779, 2.079, 5.708], [0.487, 0.898, 7.535], [7.266, 8.848, 9.439], [10.225, 7.49, 13.3], [7.997, 10.326, 7.415], [5.934, 3.531, 6.69], [3.774, 6.914, 6.119], [8.127, 2.904, 9.605], [0.63, 3.39, 9.99], [0.53, 4.534, 8.87], [7.532, 3.424, 6.631], [6.231, 3.304, 14.936], [3.947, 5.738, 8.87], [5.308, 9.598, 5.759], [4.627, 8.132, 5.408], [0.841, 7.464, 6.511], [4.285, 0.281, 5.341], [8.258, 1.089, 12.628], [5.569, 1.176, 12.121], [9.444, 8.624, 11.132], [9.9, 1.032, 12.95], [4.343, 5.45, 5.655], [0.05, 6.064, 9.025], [6.564, 5.487, 10.71], [7.456, 4.337, 9.974], [3.506, 4.824, 12.448], [1.214, 4.07, 11.36], [2.802, 5.738, 9.992], [0.318, 0.834, 11.59], [1.712, 0.873, 5.277], [0.306, 7.676, 11.796], [7.349, 1.591, 10.229], [3.767, 2.722, 21.562], [6.462, 4.427, 18.282], [2.153, 2.787, 18.433], [8.968, 7.969, 23.516], [1.41, 8.161, 17.772], [10.265, 2.718, 23.144], [2.353, 7.97, 22.044], [5.017, 2.718, 23.146], [6.488, 9.718, 21.754], [4.652, 2.472, 15.834], [5.37, 8.346, 16.472], [9.017, 6.217, 21.559], [9.012, 9.738, 19.322], [8.967, 0.971, 23.516], [10.264, 6.217, 23.144], [10.266, 9.717, 23.145], [7.602, 0.968, 22.041], [1.562, 0.74, 17.851], [2.69, 7.977, 19.926], [4.018, 2.582, 19.44], [5.24, 6.454, 14.262], [9.017, 9.717, 21.559], [3.719, 7.971, 23.52], [4.169, 6.615, 15.922], [5.055, 3.05, 17.732], [3.718, 4.475, 23.52], [2.352, 4.471, 22.045], [3.937, 6.356, 19.365], [8.007, 6.114, 17.702], [0.909, 4.468, 23.567], [3.718, 0.971, 23.519], [8.968, 4.47, 23.517], [1.24, 6.22, 21.756], [0.29, 7.406, 16.107], [9.018, 2.718, 21.558], [6.161, 7.967, 23.564], [7.97, 9.4, 17.655], [6.49, 2.718, 21.756], [10.168, 1.491, 18.171], [5.016, 9.717, 23.146], [4.077, 9.765, 19.56], [2.576, 0.832, 19.845], [6.16, 0.968, 23.567], [3.842, 4.592, 15.522], [1.239, 2.718, 21.757], [1.239, 9.72, 21.756], [7.603, 4.468, 22.041], [7.885, 3.084, 17.717], [2.352, 0.97, 22.045], [9.892, 5.801, 16.697], [3.091, 9.632, 17.833], [7.602, 7.969, 22.041], [6.697, 7.863, 17.88], [2.405, 4.854, 19.74], [5.114, 0.948, 19.485], [3.767, 9.72, 21.561], [5.016, 6.218, 23.145], [6.488, 6.218, 21.754], [3.768, 6.221, 21.56], [8.027, 7.951, 19.837], [8.075, 0.927, 19.92], [0.91, 7.969, 23.568], [0.067, 6.859, 18.6], [0.449, 9.585, 18.937], [8.981, 2.644, 19.29], [5.023, 4.478, 19.751], [6.991, 9.575, 11.698], [0.91, 0.968, 23.568], [7.775, 4.454, 19.905], [6.16, 4.467, 23.566], [5.405, 6.057, 17.683], [1.043, 9.796, 16.438], [8.047, 1.342, 15.722], [2.968, 0.673, 11.78], [1.029, 4.701, 17.149], [4.139, 7.911, 12.548], [10.098, 2.477, 13.591], [5.079, 4.52, 13.713], [1.728, 6.617, 12.192], [8.979, 4.814, 12.817], [5.518, 0.713, 15.982], [4.015, 9.901, 15.867], [1.564, 3.556, 14.692], [5.291, 8.094, 19.333], [2.898, 8.029, 15.128], [2.863, 1.368, 16.329], [10.379, 4.183, 19.366], [0.75, 8.732, 14.658], [9.097, 6.126, 19.591], [2.909, 6.722, 17.667]]}, "run_times": ["melt and quench of 2 cells with the learned potential PET-MAD, 64 runs (162 atoms): 1,989 to 7,762 s each on 4 vCPUs (AMD EPYC, Intel Xeon).", "r²SCAN relaxation, 128 runs (162 atoms): 109 to 644 s each on 16 vCPUs (AMD EPYC, Intel Xeon).", "HSE06 single point, 4 runs (162 atoms): 524 to 730 s each on 16 vCPUs (AMD EPYC)."]}